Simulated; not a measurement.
{"formula": "Mg3Sn5", "space_group": "Cmmm", "property": "electric field gradients and quadrupole couplings", "method": {"name": "r²SCAN", "program": "dft", "known_error": "In our tests on 74 crystals, 83 quadrupole couplings of various elements lay typically 10% from the measured ones, and within 25% four times in five, though small ones can be far off."}, "notes": ["The gradients are for atoms at rest. Vzz is the tensor's principal value of largest size. A coupling is the size of eQVzz/h, for the isotope's tabulated quadrupole moment Q (Stone, IAEA, INDC(NDS)-0833, 2021). A site's number counts its element's sites in the structure's order.", "Spin–orbit coupling is left out, which can move the gradients at and beside Sn. In our tests it moved some heavy elements' by next to nothing, and Bi's in Bi₂Se₃ by over half.", "The remaining notes are on the crystal's structure and ground state.", "r²SCAN puts grey tin, the reference for Sn, about 0.1 eV per atom too far below white tin, the metal (against the real difference in Mehl et al., arXiv:2010.07168). So a metal's formation energy can be about 0.1 eV too high for each Sn atom, as our fit to measured intermetallics also finds, with a wide scatter. That changes its energy above the hull only where elemental Sn is a competing phase."], "caution": "Some of these results are doubtful; see the notes after them.", "structure": {"cell": {"a": 8.387, "b": 9.208, "c": 5.101}, "sites": [["Mg", "2a", 0, 0, 0], ["Mg", "4h", 0.3057, 0, 0.5], ["Sn", "2b", 0.5, 0, 0], ["Sn", "4e", 0.25, 0.25, 0], ["Sn", "4j", 0, 0.1884, 0.5]], "relaxed_in": "r²SCAN", "starting_structure": "a calculated one from the Alexandria database"}, "values": {"sites": {"Mg1": {"Vzz_1e21_V_per_m2": 0.78, "asymmetry": 0.14, "Vzz_axis": "along a", "isotope": "25Mg", "quadrupole_coupling_size_MHz": 3.73, "highest_NQR_line_MHz": 1.11}, "Mg2": {"Vzz_1e21_V_per_m2": -0.68, "asymmetry": 0.97, "isotope": "25Mg", "quadrupole_coupling_size_MHz": 3.29, "highest_NQR_line_MHz": 0.875}, "Sn1": {"Vzz_1e21_V_per_m2": -14.7, "asymmetry": 0.59}, "Sn2": {"Vzz_1e21_V_per_m2": -9.66, "asymmetry": 0.74}, "Sn3": {"Vzz_1e21_V_per_m2": -4.47, "asymmetry": 0.56}}}, "ground_state": {"method": "r²SCAN", "program": "dft", "energy_above_hull_meV_per_atom": 151, "magnetic_order": "none"}, "notes_on_the_results": {"notes": ["At Sn1, Sn2 and Sn3, a coarser mesh of k-points may change the gradient by up to a quarter, or by 0.04 × 10²¹ V/m² where it is small.", "Where the asymmetry is near 1, Vzz's sign and axis say little."]}, "run_times": {"this_property": ["r²SCAN single point with electric field gradients, 2 runs (8 atoms): 8 s (900 k-points) and 16 s (2,000 k-points) on 16 vCPUs (AMD EPYC)."]}}